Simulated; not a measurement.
{"formula": "Ba3Fe2WO9", "space_group": "P-3m1", "property": "phonon spectrum", "method": {"name": "harmonic phonons by finite displacements in r²SCAN+U", "program": "The DFT code for the forces and phonopy 4.13 for the interpolation, with our own scripts for the force constants and sums", "known_error": "In our tests of r²SCAN on magnetic insulators, mostly with a U, the highest optical frequency at Γ, without any longitudinal shift, was typically 1% from the measured one and at worst 35% (17 crystals), and the entropy, which lacks the spins' part, up to 22% too low (4)."}, "notes": ["The force constants are from frozen waves at 4 distinct wavevectors, on a superlattice that is at least 11 Å across.", "The LO–TO splitting is from Born charges and ε∞ found by perturbation theory with PBEsol+U, on the crystal as relaxed in PBEsol+U, with a U of 3.5 eV on Fe and 6.2 eV on W, so the longitudinal modes and the highest frequency are less sure than the rest.", "The sums over the modes are given whether or not the crystal survives to each temperature, and leave out anharmonicity, thermal expansion and the spins' part.", "An instability between the calculated wavevectors could be missed, as could a weak one to a uniform strain.", "The Debye temperature is that of a Debye spectrum with the same mean frequency, and can lie far from the usual one, which rests on the sound waves.", "The dispersion's lines are in the reciprocal axes of the conventional cell, and run from Γ up to the wave that doubles the primitive cell. A point with * is interpolated, which is least sure for the lowest branches, and can make a real mode imaginary. At ζ = 0 the longitudinal modes have their shift for that direction.", "The values leave out spin–orbit coupling.", "The remaining notes are on the crystal's structure and ground state.", "In our tests on oxides, the gap in r²SCAN with a U missed measured ones by 0.5 eV on average, and was about as often too wide as too narrow.", "r²SCAN+U can choose the wrong magnetic order, or give one to a crystal that really has none."], "values": {"has_imaginary_modes": false, "highest_frequency_cm-1": 798, "optical_frequencies_at_gamma_cm-1": [95, 95, 105, 109, 116, 116, 137, 137, 146, 148, 148, 189, 191, 191, 193, 196, 221, 221, 269, 273, 273, 273, 273, 275, 288, 298, 298, 368, 368, 423, 431, 431, 456, 476, 476, 537, 537, 547, 547, 552, 718, 797], "frequencies_at_zone_boundary_cm-1": {"A": [62, 62, 64, 64, 102, 121, 126, 126, 127, 139, 139, 147, 152, 152, 156, 160, 160, 179, 231, 240, 240, 257, 257, 268, 287, 300, 300, 326, 326, 330, 330, 417, 433, 433, 444, 464, 483, 483, 522, 522, 556, 556, 693, 704, 798], "M": [74, 82, 90, 94, 100, 100, 101, 109, 118, 142, 147, 156, 157, 169, 176, 196, 220, 226, 230, 244, 253, 257, 274, 274, 290, 311, 316, 332, 332, 368, 371, 372, 412, 443, 458, 470, 486, 502, 511, 517, 556, 558, 695, 704, 783], "L": [77, 96, 98, 98, 100, 104, 107, 116, 130, 140, 146, 147, 148, 174, 185, 195, 218, 221, 227, 231, 262, 267, 273, 275, 291, 304, 309, 311, 326, 347, 363, 412, 415, 433, 446, 467, 480, 518, 521, 542, 542, 551, 676, 704, 785]}, "dispersion_cm-1": {"(ζ, 0, 0)": {"ζ = 0": [0, 0, 0, 95, 103, 105, 109, 116, 116, 137, 146, 148, 149, 160, 189, 191, 191, 193, 196, 221, 268, 269, 273, 273, 273, 275, 282, 288, 298, 368, 368, 419, 423, 431, 431, 456, 476, 480, 537, 547, 547, 552, 660, 718, 797], "ζ = 1/4*": [46, 54, 90, 96, 100, 101, 109, 114, 114, 142, 148, 150, 153, 175, 180, 194, 205, 208, 222, 238, 241, 258, 260, 270, 287, 293, 295, 316, 318, 367, 369, 396, 425, 434, 452, 457, 478, 497, 520, 525, 553, 562, 676, 712, 790], "ζ = 1/2": [74, 82, 90, 94, 100, 100, 101, 109, 118, 142, 147, 156, 157, 169, 176, 196, 220, 226, 230, 244, 253, 257, 274, 274, 290, 311, 316, 332, 332, 368, 371, 372, 412, 443, 458, 470, 486, 502, 511, 517, 556, 558, 695, 704, 783]}, "(ζ, ζ, 0)": {"ζ = 0": [0, 0, 0, 95, 103, 105, 109, 116, 116, 137, 146, 148, 149, 160, 189, 191, 191, 193, 196, 221, 268, 269, 273, 273, 273, 275, 282, 288, 298, 368, 368, 419, 423, 431, 431, 456, 476, 480, 537, 547, 547, 552, 660, 718, 797], "ζ = 1/3*": [72, 88, 88, 96, 96, 102, 108, 108, 123, 140, 152, 152, 163, 167, 167, 204, 204, 215, 247, 247, 252, 278, 284, 284, 316, 316, 325, 325, 327, 359, 372, 380, 380, 459, 459, 459, 473, 514, 521, 521, 548, 548, 701, 701, 781], "ζ = 1/2": [74, 82, 90, 94, 100, 100, 101, 109, 118, 142, 147, 156, 157, 169, 176, 196, 220, 226, 230, 244, 253, 257, 274, 274, 290, 311, 316, 332, 332, 368, 371, 372, 412, 443, 458, 470, 486, 502, 511, 517, 556, 558, 695, 704, 783]}, "(0, 0, ζ)": {"ζ = 0": [0, 0, 0, 95, 95, 105, 109, 116, 116, 137, 137, 149, 149, 154, 189, 191, 191, 196, 221, 221, 222, 273, 273, 273, 273, 275, 288, 298, 298, 368, 368, 423, 431, 431, 435, 456, 476, 476, 537, 537, 547, 547, 661, 723, 797], "ζ = 1/4*": [34, 34, 72, 85, 85, 106, 118, 122, 122, 138, 138, 151, 153, 153, 167, 171, 171, 205, 219, 232, 232, 265, 265, 272, 286, 286, 288, 306, 306, 356, 356, 420, 432, 432, 439, 460, 479, 479, 528, 528, 553, 553, 673, 717, 798], "ζ = 1/2": [62, 62, 64, 64, 102, 121, 126, 126, 127, 139, 139, 147, 152, 152, 156, 160, 160, 179, 231, 240, 240, 257, 257, 268, 287, 300, 300, 326, 326, 330, 330, 417, 433, 433, 444, 464, 483, 483, 522, 522, 556, 556, 693, 704, 798]}}, "density_of_states": {"bin_width_cm-1": 40, "percent_of_modes": [0, 3, 15, 10, 8, 6, 10, 9, 5, 3, 4, 6, 5, 7, 0, 0, 0, 4, 0, 2]}, "mean_frequency_cm-1": 304, "mean_frequency_by_element_cm-1": {"Ba": 115, "Fe": 231, "W": 196, "O": 396}, "debye_temperature_of_the_mean_frequency_K": 584, "widest_gap_cm-1": 97, "branch_groups": [{"branches": 42, "range_cm-1": [0, 563], "kinetic_energy_percent": {"O": 57, "Ba": 21, "Fe": 14}}, {"branches": 2, "range_cm-1": [660, 723], "kinetic_energy_percent": {"O": 94}}, {"branches": 1, "range_cm-1": [781, 798], "kinetic_energy_percent": {"O": 100}}], "zero_point_energy_meV_per_atom": 56.6, "vibrational_free_energy_meV_per_atom": {"50 K": 56, "100 K": 54, "200 K": 43, "298 K": 24, "600 K": -75, "1000 K": -261}, "vibrational_entropy_J_per_K_mol_atoms": {"50 K": 1.6, "100 K": 6.2, "200 K": 15.4, "298 K": 22.9, "600 K": 38.4, "1000 K": 50.7}, "isochoric_heat_capacity_J_per_K_mol_atoms": {"50 K": 3.8, "100 K": 9.7, "200 K": 16.9, "298 K": 20.3, "600 K": 23.6, "1000 K": 24.4}, "isochoric_specific_heat_at_298_K_J_per_g_K": 0.358, "mean_on_site_force_constant_N_per_m": {"Ba": 123, "Fe": 212, "W": 587, "O": 174}, "rms_displacement_along_one_axis_at_298_K_Å": {"Ba": 0.074, "Fe": 0.07, "W": 0.054, "O": 0.083}, "rms_displacement_along_one_axis_at_0_K_Å": {"Ba": 0.034, "Fe": 0.04, "W": 0.026, "O": 0.057}, "rms_displacement_by_axis_at_298_K_Å": {"Ba": {"c": 0.074, "perpendicular to c": 0.074}, "Fe": {"c": 0.068, "perpendicular to c": 0.071}, "W": {"c": 0.053, "perpendicular to c": 0.055}, "O": {"c": 0.083, "perpendicular to c": 0.082}}}, "structure": {"cell": {"a": 5.712, "c": 7.024}, "sites": [["Ba", "1a", 0, 0, 0], ["Ba", "2d", "1/3", "2/3", 0.3281], ["Fe", "2d", "1/3", "2/3", 0.8524], ["W", "1b", 0, 0, 0.5], ["O", "3e", 0.5, 0, 0], ["O", "6i", 0.1598, 0.8402, 0.6579]], "relaxed_in": "r²SCAN+U (U = 2.5 eV on Fe and 3 eV on W)", "starting_structure": "a calculated one from the Alexandria database"}, "ground_state": {"method": "r²SCAN+U", "program": "dft", "energy_above_hull_meV_per_atom": 0, "magnetic_order": "antiferromagnetic"}, "notes_on_the_results": {"notes": ["The optical frequencies at Γ are without the shift of the longitudinal modes, which takes none above the highest.", "The zone's boundary is listed only where a wave doubles the cell. The softest mode there has 49% of its kinetic energy on Ba, 33% on W and 17% on O, and moves the atoms mostly perpendicular to c.", "The forces are those of its calculated antiferromagnetic order at 0 K."]}, "run_times": {"this_property": ["r²SCAN+U single point (15 atoms, 144 k-points, spin-polarised): 69 s on 4 vCPUs (Intel Xeon).", "r²SCAN+U single point, 56 runs (spin-polarised): from 12 s (15 atoms, 144 k-points) to 1.8 min (30 atoms, 72 k-points) on 16 vCPUs, summing to 53 min.", "PBEsol+U single point, 2 runs (15 atoms, spin-polarised): 19 s (4×4×4 k-mesh) and 46 s (243 k-points) on 4 vCPUs (Intel Xeon).", "PBEsol+U relaxation (15 atoms, 4×4×4 k-mesh, spin-polarised, 6 steps): 40 s on 4 vCPUs (Intel Xeon).", "PBEsol+U single point with band energies (15 atoms, 243 k-points, bands at 39 k-points, spin-polarised): 24 s on 16 vCPUs (Intel Xeon).", "PBEsol+U single point with band energies (15 atoms, 243 k-points, bands at 18 k-points, spin-polarised): 58 s on 4 vCPUs (Intel Xeon).", "PBEsol+U DFPT permittivity and Born charges with their ground state (15 atoms, 100 k-points, further k-points of its own for the field's response, spin-polarised): 50 s on 16 vCPUs (Intel Xeon).", "phonopy, phonon spectrum and thermal properties from given force constants (15 atoms): 4 s on 4 vCPUs (AMD EPYC).", "phonopy, phonon density of states from given force constants (15 atoms): 3 s on 4 vCPUs (AMD EPYC).", "phonopy, phonon dispersion from given force constants (15 atoms): 1 s on 4 vCPUs (AMD EPYC).", "Together these used 15 vCPU-hours."]}}